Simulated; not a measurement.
{"formula": "MoSBr", "space_group": "F-43m", "property": "Seebeck coefficient against doping and temperature", "of": {"carriers": "electrons"}, "method": {"name": "Boltzmann equation at a constant relaxation time, on r²SCAN's bands with spin–orbit coupling", "program": "The DFT code and BoltzTraP2 26.3.1", "known_error": "In our only tests with gaps over 1 eV in r²SCAN, on three oxides and TiCoSb, whose gaps reach 2.2 eV, it fell short of all 14 measured coefficients, typically by a third."}, "notes": ["BoltzTraP2 interpolated the bands from 35 k-points that symmetry leaves distinct, and misses further points near the edges by about 1 meV.", "Each mass is that of one parabolic band with as many electrons and the same conductivity or Seebeck coefficient. Those are of the electrons alone, and count the undoped crystal's own among them.", "While one sign of carrier conducts, the coefficient depends on how the relaxation time changes with energy, and not on its length. The second set of values has scattering in proportion to the density of states, which in doped crystals missed measurements by more, nearly always falling short, and sometimes had the wrong sign.", "The highest power factor is sought among the dopings of 10¹⁷ to 10²¹ per cm³ that give the coefficient the carriers' own sign, and leave the Fermi level within 0.5 eV of the gap.", "Doping only moves the Fermi level in the static crystal's bands, which is crude at 10²¹ per cm³. Phonon drag and polarons are left out, and whether the crystal can be so doped or so heated isn't calculated."], "caution": "Some of these results are doubtful; see the notes after them.", "values": {"net_doping_per_cm3": [1e+18, 1e+19, 1e+20, 1e+21], "seebeck_coefficient_microvolt_per_K": {"300 K": [-550, -353, -168, -46], "600 K": [-640, -442, -248, -84], "900 K": [-593, -486, -294, -112]}, "seebeck_coefficient_with_scattering_by_density_of_states_microvolt_per_K": {"300 K": [-497, -302, -125, -15], "600 K": [-585, -388, -196, -39], "900 K": [-563, -434, -240, -65]}, "conductivity_over_relaxation_time_1e18_per_ohm_m_s": {"300 K": [0.036, 0.36, 3.5, 29], "600 K": [0.033, 0.33, 3.2, 27], "900 K": [0.065, 0.3, 2.8, 24]}, "undoped_seebeck_coefficient_microvolt_per_K": {"600 K": -849, "900 K": -597}, "undoped_seebeck_coefficient_with_scattering_by_density_of_states_microvolt_per_K": {"600 K": -869, "900 K": -587}, "undoped_conductivity_over_relaxation_time_1e18_per_ohm_m_s": {"600 K": 0.0012, "900 K": 0.049}, "undoped_carriers_of_each_sign_per_cm3": {"600 K": 3.4e+16, "900 K": 1.6e+18}, "fermi_level_above_the_conduction_band_bottom_eV": {"300 K": [-0.1, -0.04, 0.03, 0.21], "600 K": [-0.26, -0.14, -0.01, 0.19], "900 K": [-0.38, -0.26, -0.08, 0.17]}, "conductivity_mass_in_electron_masses": {"300 K": [0.78, 0.78, 0.8, 0.97], "600 K": [0.86, 0.86, 0.87, 1.1], "900 K": [0.97, 0.97, 0.99, 1.2]}, "seebeck_mass_in_electron_masses": {"300 K": [1.6, 1.6, 1.6, 1.6], "600 K": [1.6, 1.6, 1.6, 1.5], "900 K": [1.5, 1.5, 1.5, 1.4]}, "highest_power_factor_over_relaxation_time_1e10_W_per_m_K2_s": {"300 K": 10, "600 K": 25, "900 K": 35}, "doping_at_that_power_factor_per_cm3": {"300 K": 2e+20, "600 K": 3e+20, "900 K": 4e+20}, "seebeck_coefficient_at_that_power_factor_microvolt_per_K": {"300 K": -139, "600 K": -154, "900 K": -172}, "gap_of_these_bands_eV": 1.02}, "structure": {"cell": {"a": 10.027}, "sites": [["Mo", "16e", 0.0976, 0.0976, 0.0976], ["S", "16e", 0.8689, 0.8689, 0.8689], ["Br", "16e", 0.3718, 0.3718, 0.3718]], "relaxed_in": "r²SCAN", "starting_structure": "a calculated one from the Materials Project"}, "ground_state": {"method": "r²SCAN", "program": "dft", "energy_above_hull_meV_per_atom": 0, "magnetic_order": "none"}, "notes_on_the_results": {"notes": ["The undoped crystal's own electrons and holes change the coefficient by 10 μV/K or more up to 10¹⁸ per cm³ at 900 K, and the second set's often at heavier doping and lower temperature too. Those values hang on the gap, and on giving electrons and holes the same relaxation time. r²SCAN usually makes a gap too narrow. HSE06 gives these bands a gap of 1.72 eV.", "The bands have a gap of 1.02 eV, against a gap of 1.08 eV without spin–orbit coupling.", "Within 0.3 eV of their bottom, the conduction bands have minima at X (3 valleys). Valleys with a barrier of under 15 meV between them count as one.", "The undoped values hang on the gap, and the coefficient above all on the assumption that electrons and holes have the same relaxation time. At 600 K they hold only for a perfect crystal, since a real one's defects can outnumber so few carriers. At 600 K the coefficient can be tens of μV/K off, since the sums count no state over 18 kT from the Fermi level. At 300 K the gap is too wide for the sums to give them.", "The remaining notes are on the crystal's structure and ground state.", "At its size, the gap in r²SCAN is typically 20 to 40% too narrow, by our tests, and can be under half the real one."]}, "run_times": {"this_property": ["r²SCAN+SOC single point with band energies, 2 runs (12 atoms, 4×4×4 k-mesh): 9 s (bands at 16 k-points) and 19 s (bands at 47 k-points) on 16 vCPUs (AMD EPYC).", "BoltzTraP2, band interpolation and Boltzmann transport (12 atoms, 14 bands, 35 irreducible k-points): 7 s on 4 vCPUs (AMD EPYC).", "BoltzTraP2, band interpolation and search for valleys (12 atoms, 14 bands, 35 irreducible k-points): 4 s on 4 vCPUs (AMD EPYC).", "Together these used 8.2 vCPU-minutes."]}}